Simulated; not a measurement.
{"formula": "Ti3PdN", "space_group": "Imma", "property": "orbital make-up of the electronic states", "method": {"name": "r²SCAN, with Löwdin's projections of the states", "program": "our DFT code", "known_error": "In our tests on 61 crystals, our DFT code and VASP agreed within 0.05 eV on a centre and 1 point on a share nine times in ten, but another choice of orbitals often changes a share by 10 to 60% of itself, and typically moves a centre by 0.1 eV, or by 0.3 for an early metal's d and 0.7 for a metal's p."}, "notes": ["Our DFT code projects the states on free atoms' orbitals, made orthogonal by Löwdin's method, and our own script averages over energy, so counts and shares are approximate.", "A shell's centre is the mean energy of the middle 80% of its filled states, over all its element's atoms, and its marks are the means around their 10% and 90% points. Its count includes its share of the bonds, so a formally empty shell has one too.", "What a shell has below the lowest energy that is counted, as in the 2s bands of N, O and F, is left out, so its count can be short.", "Energies are from the Fermi level, and states are counted down to −12 eV. A shell may have gaps between its marks, so its centre is a mean and needn't be a level. Weight in a distant band can pull a mark far out, and the centre too.", "Densities of states are of both spins, and are converged to about 5%, except beside narrow peaks and in dips. Those at the Fermi level are averaged over about 0.1 eV, so beside a steep edge they take in its tail.", "The rest of the states lies in shells that aren't named, such as most elements' outer s, or in no orbital, as between the atoms. Most metals' empty p shells aren't projected on, so their neighbours' counts and shares take in part of that weight."], "structure": {"cell": {"a": 5.808, "b": 8.149, "c": 5.778}, "sites": [["Ti", "4e", 0, 0.25, 0.0584], ["Ti", "8g", 0.25, 0.5312, 0.25], ["Pd", "4e", 0, 0.25, 0.5025], ["N", "4a", 0, 0, 0]], "relaxed_in": "r²SCAN", "starting_structure": "a calculated one from the Alexandria database"}, "values": {"filled_shells": {"Ti 3d": {"electrons_per_atom": 2.7, "centre_eV": -2.2, "lower_mark_eV": -5.6, "upper_mark_eV": -0.4}, "Pd 4d": {"electrons_per_atom": 9.1, "centre_eV": -3.88, "lower_mark_eV": -4.5, "upper_mark_eV": -2.9}, "N 2p": {"electrons_per_atom": 4.2, "centre_eV": -5.51, "lower_mark_eV": -6.7, "upper_mark_eV": -3.8}}, "states_at_the_fermi_level_per_eV_per_atom": 0.58, "mean_states_per_eV_per_atom_in_ranges_from_the_fermi_level": {"−1.5 to 0 eV": 0.73, "−0.3 to 0 eV": 0.58, "0 to 0.3 eV": 0.94, "0 to 1.5 eV": 0.97}, "shares_at_the_fermi_level_percent": {"Ti 3d": 83, "Pd 4d": 8, "N 2p": 1, "the rest": 9}, "states_at_the_fermi_level_per_eV_per_atom_of_its_element": {"Ti 3d": 0.8, "Pd 4d": 0.22, "N 2p": 0.031}}, "ground_state": {"method": "r²SCAN", "program": "our DFT code", "energy_above_hull_meV_per_atom": 0, "magnetic_order": "none"}, "notes_on_the_results": {"notes": ["Within 1.5 eV of the Fermi level the density of states, per eV and atom and averaged over about 0.1 eV, is highest (1.36) at −1.00 eV. It stays above half of that from −1.23 to −0.68 eV. Within 1.5 eV of the Fermi level it is lowest (0.44) at the lower end of that range."]}, "run_times": {"this_property": ["Our DFT code, r²SCAN single point with density of states (10 atoms, 9×9×9 k-mesh, 16×16×16 k-mesh for the density of states): 38 s on 16 vCPUs (AMD EPYC)."]}}